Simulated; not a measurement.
{"formula": "Er2Te4O11", "space_group": "C2/c", "property": "electric field gradients and quadrupole couplings", "method": {"name": "r²SCAN", "program": "our DFT code", "known_error": "In our tests on 74 crystals, 83 quadrupole couplings of various elements lay typically 10% from the measured ones, and within 25% four times in five, though small ones can be far off."}, "notes": ["The gradients are for atoms at rest. Vzz is the tensor's principal value of largest size. A coupling is the size of eQVzz/h, for the isotope's tabulated quadrupole moment Q (Stone, IAEA, INDC(NDS)-0833, 2021). A site's number counts its element's sites in the structure's order.", "Spin–orbit coupling is left out, which can move the gradients at and beside Te. In our tests it moved some heavy elements' by next to nothing, and Bi's in Bi₂Se₃ by over half.", "Any hyperfine field from the 4f moments of Er is left out.", "The remaining notes are on the crystal's structure and ground state.", "Er is calculated as trivalent, with its 4f electrons held in the core, so their moment and levels are left out. Its PAW file is pslibrary's, regenerated with an added f projector that was set by agreement with VASP.", "The gap in r²SCAN is usually too narrow, but the 4f levels that are left out, above all Pr's and Tb's, can really lie inside a wide gap, and make the real one narrower still.", "The ground state's values with spin–orbit coupling are our DFT code's without it, plus the changes that VASP finds in r²SCAN, since our DFT code can't add it with our PAW files that hold 4f electrons in the core."], "caution": "Some of these results are doubtful; see the notes after them.", "structure": {"cell": {"a": 12.316, "b": 5.091, "c": 16.062, "beta": 105.72}, "sites": [["Er", "8f", 0.1186, 0.2487, 0.0362], ["Te", "8f", 0.1215, 0.2198, 0.6977], ["Te", "8f", 0.1281, 0.2188, 0.3749], ["O", "4e", 0, 0.6512, 0.25], ["O", "8f", 0.0235, 0.0793, 0.5944], ["O", "8f", 0.07, 0.3927, 0.456], ["O", "8f", 0.1467, 0.4426, 0.1659], ["O", "8f", 0.208, 0.0469, 0.9474], ["O", "8f", 0.2462, 0.0624, 0.6256]], "relaxed_in": "r²SCAN", "starting_structure": "a measured one from the Crystallography Open Database"}, "values": {"sites": {"Er": {"Vzz_1e21_V_per_m2": null}, "Te1": {"Vzz_1e21_V_per_m2": -50.1, "asymmetry": 0.44}, "Te2": {"Vzz_1e21_V_per_m2": -47.3, "asymmetry": 0.18}, "O1": {"Vzz_1e21_V_per_m2": 10.7, "asymmetry": 0.3, "Vzz_axis": "at 19° to its shortest bond (to Te)", "isotope": "17O", "quadrupole_coupling_size_MHz": 6.65, "highest_NQR_line_MHz": 1.96}, "O2": {"Vzz_1e21_V_per_m2": 10.9, "asymmetry": 0.11, "Vzz_axis": "towards a neighbouring Te", "isotope": "17O", "quadrupole_coupling_size_MHz": 6.73, "highest_NQR_line_MHz": 2.02}, "O3": {"Vzz_1e21_V_per_m2": 12.0, "asymmetry": 0.19, "Vzz_axis": "towards a neighbouring Te", "isotope": "17O", "quadrupole_coupling_size_MHz": 7.42, "highest_NQR_line_MHz": 2.21}, "O4": {"Vzz_1e21_V_per_m2": 12.1, "asymmetry": 0.13, "Vzz_axis": "towards a neighbouring Te", "isotope": "17O", "quadrupole_coupling_size_MHz": 7.47, "highest_NQR_line_MHz": 2.23}, "O5": {"Vzz_1e21_V_per_m2": 11.3, "asymmetry": 0.23, "Vzz_axis": "towards a neighbouring Te", "isotope": "17O", "quadrupole_coupling_size_MHz": 6.97, "highest_NQR_line_MHz": 2.07}, "O6": {"Vzz_1e21_V_per_m2": 10.1, "asymmetry": 0.67, "Vzz_axis": "towards a neighbouring Te", "isotope": "17O", "quadrupole_coupling_size_MHz": 6.25, "highest_NQR_line_MHz": 1.75}}}, "ground_state": {"method": "r²SCAN", "program": "our DFT code", "energy_above_hull_meV_per_atom": 0, "magnetic_order_without_4f_moments": "none"}, "notes_on_the_results": {"notes": ["In 10²¹ V/m², Vzz comes out as +8.4 (asymmetry 0.82) at Er. That isn't given as a value, since the 4f electrons are frozen as a round shell, which leaves out their own gradient.", "By Löwdin's projections, O3's p orbital along the axis of Vzz holds 1.46 electrons, and the two across it 1.78 each on average; O4's p orbital along the axis of Vzz holds 1.46 electrons, and the two across it 1.79 each on average; O5's p orbital along the axis of Vzz holds 1.47 electrons, and the two across it 1.78 each on average. These counts move charge from anions to cations, so they compare only between sites with like neighbours, and to about 0.03 electron. In our tests such counts followed large changes of a gradient, but not always those of about 10%.", "Where the asymmetry is near 1, Vzz's sign and axis say little."]}, "run_times": {"this_property": ["Our DFT code, r²SCAN single point with electric field gradients (34 atoms, 108 k-points): 32 s on 16 vCPUs (AMD EPYC).", "Our DFT code, r²SCAN single point (34 atoms, 108 k-points): 37 s on 16 vCPUs (AMD EPYC).", "Together these used 18 vCPU-minutes."]}}